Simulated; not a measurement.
{"formula": "CsNaTiO3", "space_group": "Cmcm", "property": "point defect", "of": {"defect": "Yb on Na's site"}, "method": {"name": "r²SCAN supercell at one k-point, searched from several starting structures in PBEsol, corrected for its size, and set against HSE06's band edges", "program": "VASP 6.6.1, with our DFT code for the band edges and the permittivity, and pydefect 0.10.1 for the correction", "known_error": "Levels of a 4f shell weren't checked against measurement, but in r²SCAN Eu's lay 1.1 and 2.9 eV nearer the valence band, in two crystals, than an empirical model of spectra puts them; formation energies were 0.5 eV off for Schottky and Frenkel pairs, nearly all in halides, and a like calculation of neutral oxygen vacancies was 0.8 eV off."}, "notes": ["Charges from +2 to −1 were calculated, in a supercell of 72 atoms whose images lie 11.2 Å apart. There, at one mean-value k-point, away from Γ, VASP relaxed twelve defect structures with PBEsol, and then, with r²SCAN, the best at each charge that the defect held. A relaxation stops, often at its first step in the second functional, once it is predicted to gain under 4 meV more in the first or 8 meV in the second, and that gain is counted. One that runs out of steps may have up to 50 meV left. The size correction (after Kumagai and Oba) uses a static permittivity of 7.4 to 16.1 by axis.", "Only the nearest neighbours are listed, so longer bonds may be left out.", "The remaining notes are on the crystal's structure and ground state.", "In a wide-gap oxide of Ti, V, Nb, Ta, Mo or W, the gap in r²SCAN is typically 0 to 15% below the measured edge of absorption, by our tests."], "caution": "Some of these results are doubtful; see the notes after them.", "structure": {"cell": {"a": 6.007, "b": 11.207, "c": 5.627}, "sites": [["Cs", "4c", 0, 0.2317, 0.25], ["Na", "4c", 0, 0.9265, 0.25], ["Ti", "4c", 0, 0.5484, 0.25], ["O", "4c", 0, 0.7045, 0.25], ["O", "8e", 0.2885, 0, 0]], "relaxed_in": "r²SCAN", "starting_structure": "a calculated one from the Materials Project"}, "values": {"stable_charges": null, "transition_levels": null, "formation_energy_with_fermi_level_at_valence_band_top_eV": null, "formation_energy_with_fermi_level_in_mid_gap_eV": null}, "ground_state": {"method": "r²SCAN", "program": "our DFT code", "energy_above_hull_meV_per_atom": 0, "magnetic_order": "none"}, "notes_on_the_results": {"notes": ["The band edges are HSE06's, by our DFT code, 5.2 eV apart. Aligned by the mean electrostatic potential, HSE06's valence-band top lies 0.71 eV below r²SCAN's, and its conduction-band bottom 0.53 eV above r²SCAN's, whose gap is 3.92 eV with the supercell's settings. Unless it is said below, a deep level stays put while those edges move, so its depth changes by that edge's shift.", "The defect's levels aren't settled, since at a charge of +2 and −1 a run didn't finish or didn't settle.", "The study goes on without counting those runs of the defect, so none of the numbers below is settled. That leaves no calculated state at a charge of +2 and −1, though one there may be stable. It may lie far lower, so any formation energy below may be far too high, and any charge beyond those that were calculated is a guess. As the Fermi level rises through the gap, the defect's charge goes from +1 to 0. (+1/0) lies 4.99 eV above the valence-band top and 0.17 eV below the conduction-band bottom. At a charge of 0 the electron has a wide orbital made of the band's own states, so that electron's energy is counted from the conduction-band bottom, and moves with it from r²SCAN to HSE06.", "At a charge of +1, it has 5 O at 2.30 Å, where Na had 5 O at 2.38 to 2.49 Å. At a charge of 0, with one unpaired electron and 63% of the atoms' spin on six Ti, it has 5 O at 2.29 Å, where Na had 5 O at 2.38 to 2.49 Å.", "Formation energy, not settled: −0.73 eV with the Fermi level in mid-gap (−3.31 eV at the valence-band top and 1.68 eV at the conduction-band bottom), under the conditions of growth that favour the defect most, with chemical potentials, counted from the elements at 0 K, of −1.76 eV for Yb and −0.16 eV for Na, in equilibrium with elemental Cs and solid YbTiO₃ from the Materials Project. Where the energy is below zero, the defect would form until it had moved the Fermi level.", "At a charge of 0 the defect can capture a hole from the valence-band top, which frees 4.99 eV. Its luminescence isn't settled, since its levels aren't, so these numbers are only for information. The atoms then move, by 0.6 amu^½ Å in mass-weighted distance, and give 0.33 eV to phonons, so the emission peaks at 4.66 eV. Of that relaxation, 0.29 eV is the correction for the cell's size, mostly for the ions' polarisation beyond it. The motion and its forces are only those within the cell. They relax too little within the cell for the phonons' energy to be told from noise, but by a classical estimate the band is 0.31 eV wide at half its height at 300 K. As it came, that energy is 106 meV, for a Huang–Rhys factor of 3.1, which is only for information. The two states' parabolas cross 16.7 eV up, which is the classical barrier to capture without light. Any error in HSE06's gap passes into these energies.", "At a charge of +1 and −1 at least one starting structure didn't settle, or rearranged the whole cell, and is left out. Where Yb has a partly filled d or f shell, its levels are less sure, since r²SCAN misplaces such a shell. Spin–orbit coupling is left out, though it is strong in the f shell of Yb. Not every starting structure settled in the search for a distortion that traps an electron at a charge of +1, so a lower state at a charge of 0 may have been missed. At a charge of −1 the extra electrons spread widely from each of the search's usual starting structures that settled in PBEsol, whose conduction band lies too low. So four distorted starting structures were relaxed again at a k-point where that band lies 0.17 eV higher. None gave a settled structure with those electrons localised in the gap. A DX centre isn't ruled out."]}, "run_times": {"this_property": ["Our DFT code, r²SCAN single point (12 atoms, 48 k-points): 11 s on 4 vCPUs (Intel Xeon).", "Our DFT code, HSE06 single point with band energies, 2 runs (12 atoms, 36 k-points, bands at 1 k-point): 20 s each on 16 vCPUs (AMD EPYC).", "Our DFT code, r²SCAN single point with band energies (12 atoms, 90 k-points, bands at 4 k-points): 15 s on 4 vCPUs (Intel Xeon).", "Our DFT code, r²SCAN DFPT Γ-point phonons, permittivity and Born charges with their ground state (12 atoms, 48 k-points, further k-points of its own for the field's response): 19 s on 16 vCPUs (AMD EPYC).", "pydefect, finite-size charge corrections, 12 runs: 2 to 4 s each on 4 vCPUs (AMD EPYC), summing to 30 s.", "Its runs, timed or not, include those on the perfect crystal, and any on an element, but not those behind its hull of competing phases."]}}